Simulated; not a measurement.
{"material": "amorphous CaZrO₃ on GaN", "family": "amorphous insulators on GaN and silicon carbide", "design": {"channel": "GaN", "host": "Ca", "guest": "Zr", "share": 0.5, "nitrogen": 0}, "what": "one periodic stack of amorphous CaZrO₃ and GaN(0001), with two interfaces", "formula": "Ca22Ga120Zr22H18N120O75", "method": "Quenched from the melt with the learned potential PET-MAD, and partly relaxed in r²SCAN with the channel's inner planes held. The barriers use this stack's line-up, HSE06 edges for the channel, and dielectric-dependent PBE0 edges for the vibrating glass. The channel is two mirrored halves, whose backs are capped with hydrogen and face each other across a gap.", "check_against_measurements": {"summary": "Barriers for holes were compared with 18 photoemission values from three groups, mostly of simple oxides on GaN. A change of insulator within one group's values was 0.63 eV off, against 1.03 eV for predicting no change, but among the metal oxides alone it was hardly better than predicting no change. Barriers for electrons failed the same check (1.6 eV off, no better than no change), and oxynitrides, the interface's own dipole and the other properties are unchecked.", "properties": {"barrier for holes": {"bar": "missed, with an error in a change of 0.63 eV, where 0.5 was allowed and predicting no change gives 1.03", "least_change_taken_as_resolved": "0.65 eV"}}, "failed": {"barrier for electrons": "an error in a change of 1.63 eV, against a bar of 0.50 and 1.60 for predicting no change"}}, "known_limit": "Against 12 measured cases on GaN and SiC, ten of this method's conduction edges were within about 0.8 eV, as often high as low. MgO's was about 3 eV too low, and that of an oxide of Al and Ti 1.5 eV too high. So a change in the barrier for electrons between insulators was no better than predicting none.", "caveats": ["By our own rule, a cell is partly crystallised if its cations' strongest Bragg peak is over half a perfect crystal's. Glassy ones have 0.15 to 0.4 of it, and some lie between.", "The hybrid's gaps of these glasses can miss those of real films by about 2 eV either way. Silica's is 9.9 eV against a measured 8.9 (Afanas'ev and Stesmans, 2000), and MgO's barriers on GaN are 2.3 eV for holes and 0.1 for electrons, against a measured 1.2 and 2.8 (Supardan and colleagues, 2019)."], "against_photoemission": "This very pair wasn't compared. In the check's ZrO₂ on GaN, the insulator's conduction edge over the channel's valence edge is 0.32 eV below one group's measured value, and the barrier for holes is 0.75 eV above one group's measured value. This design may miss by another amount.", "quench_ps": 13.8, "partly_crystallised": false, "strongest_bragg_peak_of_the_cations": 0.214, "barriers_ev": {"electrons": 1.575, "holes": 1.123}, "r2scan_gap_at_one_k_point_ev": 2.246, "largest_force_left_ev_angstrom": 0.13, "structure_from_learned_potential": {"lattice_angstrom": [[9.567, 5.524, 0.0], [-9.567, 5.524, 0.0], [0.0, 0.0, 48.379]], "sites_fractional": [["Ga", 0.0019, 0.5001, 0.5786], ["Ga", 0.1671, 0.8381, 0.5776], ["Ga", 0.9948, 0.9987, 0.5802], ["Ga", 0.1673, 0.336, 0.5718], ["Ga", 0.3349, 0.6716, 0.5821], ["Ga", 0.3333, 0.1695, 0.5813], ["Ga", 0.4986, 0.5002, 0.5802], ["Ga", 0.6671, 0.8346, 0.581], ["Ga", 0.4957, 0.004, 0.5803], ["Ga", 0.6691, 0.3348, 0.5828], ["Ga", 0.8407, 0.6675, 0.5801], ["Ga", 0.8266, 0.1605, 0.5796], ["N", 0.1691, 0.669, 0.5665], ["N", 0.3334, 0.006, 0.5662], ["N", 0.1666, 0.1674, 0.5669], ["N", 0.3337, 0.5041, 0.566], ["N", 0.5014, 0.8378, 0.5675], ["N", 0.5002, 0.334, 0.5677], ["N", 0.6694, 0.6674, 0.5682], ["N", 0.8295, 0.9978, 0.5658], ["N", 0.6637, 0.1682, 0.5667], ["N", 0.8341, 0.4988, 0.5665], ["N", 0.0004, 0.8369, 0.5655], ["N", 0.9962, 0.3296, 0.5664], ["Ga", 0.1678, 0.6671, 0.5264], ["Ga", 0.3342, 0.0012, 0.5261], ["Ga", 0.1669, 0.1643, 0.5257], ["Ga", 0.3358, 0.503, 0.5255], ["Ga", 0.5007, 0.8345, 0.527], ["Ga", 0.5006, 0.3331, 0.5272], ["Ga", 0.6678, 0.6675, 0.5271], ["Ga", 0.8323, 0.9992, 0.5262], ["Ga", 0.6656, 0.1671, 0.5267], ["Ga", 0.8323, 0.4994, 0.5265], ["Ga", 0.9996, 0.8335, 0.5259], ["Ga", 0.9973, 0.3325, 0.5253], ["N", 0.0, 0.5, 0.513], ["N", 0.1667, 0.8333, 0.513], ["N", 0.0, 0.0, 0.513], ["N", 0.1667, 0.3333, 0.513], ["N", 0.3333, 0.6667, 0.513], ["N", 0.3333, 0.1667, 0.513], ["N", 0.5, 0.5, 0.513], ["N", 0.6667, 0.8333, 0.513], ["N", 0.5, 0.0, 0.513], ["N", 0.6667, 0.3333, 0.513], ["N", 0.8333, 0.6667, 0.513], ["N", 0.8333, 0.1667, 0.513], ["Ga", 0.0, 0.5, 0.4726], ["Ga", 0.1667, 0.8333, 0.4726], ["Ga", 0.0, 0.0, 0.4726], ["Ga", 0.1667, 0.3333, 0.4726], ["Ga", 0.3333, 0.6667, 0.4726], ["Ga", 0.3333, 0.1667, 0.4726], ["Ga", 0.5, 0.5, 0.4726], ["Ga", 0.6667, 0.8333, 0.4726], ["Ga", 0.5, 0.0, 0.4726], ["Ga", 0.6667, 0.3333, 0.4726], ["Ga", 0.8333, 0.6667, 0.4726], ["Ga", 0.8333, 0.1667, 0.4726], ["N", 0.1667, 0.6667, 0.4594], ["N", 0.3333, 1.0, 0.4594], ["N", 0.1667, 0.1667, 0.4594], ["N", 0.3333, 0.5, 0.4594], ["N", 0.5, 0.8333, 0.4594], ["N", 0.5, 0.3333, 0.4594], ["N", 0.6667, 0.6667, 0.4594], ["N", 0.8333, 1.0, 0.4594], ["N", 0.6667, 0.1667, 0.4594], ["N", 0.8333, 0.5, 0.4594], ["N", 0.0, 0.8333, 0.4594], ["N", 1.0, 0.3333, 0.4594], ["Ga", 0.1667, 0.6667, 0.4189], ["Ga", 0.3333, 1.0, 0.4189], ["Ga", 0.1667, 0.1667, 0.4189], ["Ga", 0.3333, 0.5, 0.4189], ["Ga", 0.5, 0.8333, 0.4189], ["Ga", 0.5, 0.3333, 0.4189], ["Ga", 0.6667, 0.6667, 0.4189], ["Ga", 0.8333, 1.0, 0.4189], ["Ga", 0.6667, 0.1667, 0.4189], ["Ga", 0.8333, 0.5, 0.4189], ["Ga", 0.0, 0.8333, 0.4189], ["Ga", 1.0, 0.3333, 0.4189], ["N", 0.0, 0.5, 0.4057], ["N", 0.1667, 0.8333, 0.4057], ["N", 0.0, 0.0, 0.4057], ["N", 0.1667, 0.3333, 0.4057], ["N", 0.3333, 0.6667, 0.4057], ["N", 0.3333, 0.1667, 0.4057], ["N", 0.5, 0.5, 0.4057], ["N", 0.6667, 0.8333, 0.4057], ["N", 0.5, 0.0, 0.4057], ["N", 0.6667, 0.3333, 0.4057], ["N", 0.8333, 0.6667, 0.4057], ["N", 0.8333, 0.1667, 0.4057], ["Ga", 0.0, 0.5, 0.3652], ["Ga", 0.1667, 0.8333, 0.3652], ["Ga", 0.0, 0.0, 0.3652], ["Ga", 0.1667, 0.3333, 0.3652], ["Ga", 0.3333, 0.6667, 0.3652], ["Ga", 0.3333, 0.1667, 0.3652], ["Ga", 0.5, 0.5, 0.3652], ["Ga", 0.6667, 0.8333, 0.3652], ["Ga", 0.5, 0.0, 0.3652], ["Ga", 0.6667, 0.3333, 0.3652], ["Ga", 0.8333, 0.6667, 0.3652], ["Ga", 0.8333, 0.1667, 0.3652], ["N", 0.1667, 0.6667, 0.352], ["N", 0.3333, 1.0, 0.352], ["N", 0.1667, 0.1667, 0.352], ["N", 0.3333, 0.5, 0.352], ["N", 0.5, 0.8333, 0.352], ["N", 0.5, 0.3333, 0.352], ["N", 0.6667, 0.6667, 0.352], ["N", 0.8333, 1.0, 0.352], ["N", 0.6667, 0.1667, 0.352], ["N", 0.8333, 0.5, 0.352], ["N", 0.0, 0.8333, 0.352], ["N", 1.0, 0.3333, 0.352], ["H", 0.3333, 1.0, 0.3309], ["H", 0.1667, 0.1667, 0.3309], ["H", 0.3333, 0.5, 0.3309], ["H", 0.5, 0.8333, 0.3309], ["H", 0.6667, 0.6667, 0.3309], ["H", 0.6667, 0.1667, 0.3309], ["H", 0.8333, 0.5, 0.3309], ["H", 0.0, 0.8333, 0.3309], ["H", 1.0, 0.3333, 0.3309], ["Ga", 0.0065, 0.5048, 0.0005], ["Ga", 0.1718, 0.8364, 0.999], ["Ga", 0.998, 0.9987, 0.0001], ["Ga", 0.1676, 0.3365, 0.999], ["Ga", 0.3421, 0.6777, 0.9975], ["Ga", 0.3298, 0.1671, 0.9987], ["Ga", 0.4985, 0.5022, 0.0008], ["Ga", 0.6687, 0.8314, 0.0014], ["Ga", 0.4994, 0.0094, 0.002], ["Ga", 0.6699, 0.3365, 0.9993], ["Ga", 0.8309, 0.663, 0.0006], ["Ga", 0.8323, 0.1646, 0.9997], ["N", 0.1724, 0.6713, 0.0126], ["N", 0.3307, 0.0042, 0.0139], ["N", 0.1652, 0.168, 0.0126], ["N", 0.3317, 0.504, 0.0127], ["N", 0.5061, 0.8429, 0.0133], ["N", 0.4997, 0.3323, 0.0119], ["N", 0.6667, 0.6654, 0.0145], ["N", 0.8343, 0.0008, 0.0133], ["N", 0.6704, 0.1722, 0.0136], ["N", 0.8361, 0.5003, 0.0134], ["N", 0.0004, 0.8323, 0.0122], ["N", 0.0003, 0.3328, 0.0127], ["Ga", 0.1682, 0.6676, 0.0531], ["Ga", 0.3325, 0.0006, 0.0539], ["Ga", 0.1669, 0.1672, 0.0532], ["Ga", 0.3327, 0.5008, 0.0531], ["Ga", 0.5004, 0.834, 0.0536], ["Ga", 0.4999, 0.3327, 0.053], ["Ga", 0.6668, 0.6664, 0.0542], ["Ga", 0.8336, 0.0004, 0.0537], ["Ga", 0.6677, 0.1678, 0.0538], ["Ga", 0.8336, 0.4997, 0.0537], ["Ga", 0.0004, 0.8331, 0.0531], ["Ga", 0.0003, 0.333, 0.0533], ["N", 0.0, 0.5, 0.0669], ["N", 0.1667, 0.8333, 0.0669], ["N", 0.0, 0.0, 0.0669], ["N", 0.1667, 0.3333, 0.0669], ["N", 0.3333, 0.6667, 0.0669], ["N", 0.3333, 0.1667, 0.0669], ["N", 0.5, 0.5, 0.0669], ["N", 0.6667, 0.8333, 0.0669], ["N", 0.5, 0.0, 0.0669], ["N", 0.6667, 0.3333, 0.0669], ["N", 0.8333, 0.6667, 0.0669], ["N", 0.8333, 0.1667, 0.0669], ["Ga", 0.0, 0.5, 0.1074], ["Ga", 0.1667, 0.8333, 0.1074], ["Ga", 0.0, 0.0, 0.1074], ["Ga", 0.1667, 0.3333, 0.1074], ["Ga", 0.3333, 0.6667, 0.1074], ["Ga", 0.3333, 0.1667, 0.1074], ["Ga", 0.5, 0.5, 0.1074], ["Ga", 0.6667, 0.8333, 0.1074], ["Ga", 0.5, 0.0, 0.1074], ["Ga", 0.6667, 0.3333, 0.1074], ["Ga", 0.8333, 0.6667, 0.1074], ["Ga", 0.8333, 0.1667, 0.1074], ["N", 0.1667, 0.6667, 0.1206], ["N", 0.3333, 1.0, 0.1206], ["N", 0.1667, 0.1667, 0.1206], ["N", 0.3333, 0.5, 0.1206], ["N", 0.5, 0.8333, 0.1206], ["N", 0.5, 0.3333, 0.1206], ["N", 0.6667, 0.6667, 0.1206], ["N", 0.8333, 1.0, 0.1206], ["N", 0.6667, 0.1667, 0.1206], ["N", 0.8333, 0.5, 0.1206], ["N", 0.0, 0.8333, 0.1206], ["N", 1.0, 0.3333, 0.1206], ["Ga", 0.1667, 0.6667, 0.161], ["Ga", 0.3333, 1.0, 0.161], ["Ga", 0.1667, 0.1667, 0.161], ["Ga", 0.3333, 0.5, 0.161], ["Ga", 0.5, 0.8333, 0.161], ["Ga", 0.5, 0.3333, 0.161], ["Ga", 0.6667, 0.6667, 0.161], ["Ga", 0.8333, 1.0, 0.161], ["Ga", 0.6667, 0.1667, 0.161], ["Ga", 0.8333, 0.5, 0.161], ["Ga", 0.0, 0.8333, 0.161], ["Ga", 1.0, 0.3333, 0.161], ["N", 0.0, 0.5, 0.1743], ["N", 0.1667, 0.8333, 0.1743], ["N", 0.0, 0.0, 0.1743], ["N", 0.1667, 0.3333, 0.1743], ["N", 0.3333, 0.6667, 0.1743], ["N", 0.3333, 0.1667, 0.1743], ["N", 0.5, 0.5, 0.1743], ["N", 0.6667, 0.8333, 0.1743], ["N", 0.5, 0.0, 0.1743], ["N", 0.6667, 0.3333, 0.1743], ["N", 0.8333, 0.6667, 0.1743], ["N", 0.8333, 0.1667, 0.1743], ["Ga", 0.0, 0.5, 0.2147], ["Ga", 0.1667, 0.8333, 0.2147], ["Ga", 0.0, 0.0, 0.2147], ["Ga", 0.1667, 0.3333, 0.2147], ["Ga", 0.3333, 0.6667, 0.2147], ["Ga", 0.3333, 0.1667, 0.2147], ["Ga", 0.5, 0.5, 0.2147], ["Ga", 0.6667, 0.8333, 0.2147], ["Ga", 0.5, 0.0, 0.2147], ["Ga", 0.6667, 0.3333, 0.2147], ["Ga", 0.8333, 0.6667, 0.2147], ["Ga", 0.8333, 0.1667, 0.2147], ["N", 0.1667, 0.6667, 0.228], ["N", 0.3333, 1.0, 0.228], ["N", 0.1667, 0.1667, 0.228], ["N", 0.3333, 0.5, 0.228], ["N", 0.5, 0.8333, 0.228], ["N", 0.5, 0.3333, 0.228], ["N", 0.6667, 0.6667, 0.228], ["N", 0.8333, 1.0, 0.228], ["N", 0.6667, 0.1667, 0.228], ["N", 0.8333, 0.5, 0.228], ["N", 0.0, 0.8333, 0.228], ["N", 1.0, 0.3333, 0.228], ["H", 0.3333, 1.0, 0.249], ["H", 0.1667, 0.1667, 0.249], ["H", 0.3333, 0.5, 0.249], ["H", 0.5, 0.8333, 0.249], ["H", 0.6667, 0.6667, 0.249], ["H", 0.6667, 0.1667, 0.249], ["H", 0.8333, 0.5, 0.249], ["H", 0.0, 0.8333, 0.249], ["H", 1.0, 0.3333, 0.249], ["O", 0.9787, 0.5437, 0.7654], ["Ca", 0.1166, 0.1701, 0.6445], ["O", 0.2929, 0.2978, 0.6752], ["Ca", 0.3239, 0.5304, 0.9365], ["O", 0.7829, 0.3054, 0.7138], ["O", 0.893, 0.6815, 0.6169], ["O", 0.0838, 0.2157, 0.9015], ["O", 0.5135, 0.0917, 0.7594], ["O", 0.6766, 0.3395, 0.6201], ["O", 0.2713, 0.9116, 0.8621], ["O", 0.3157, 0.1626, 0.6202], ["O", 0.008, 0.4939, 0.9624], ["O", 0.4121, 0.656, 0.7719], ["O", 0.5268, 0.5325, 0.9111], ["Ca", 0.5152, 0.509, 0.7565], ["O", 0.1708, 0.3256, 0.9599], ["O", 0.3924, 0.2579, 0.8582], ["Zr", 0.3281, 0.7297, 0.6879], ["O", 0.4776, 0.008, 0.6196], ["Ca", 0.2055, 0.6357, 0.7541], ["O", 0.8161, 0.6473, 0.9623], ["O", 0.7811, 0.7691, 0.7932], ["O", 0.8182, 0.9775, 0.8407], ["O", 0.5025, 0.5085, 0.9632], ["O", 0.0874, 0.0067, 0.8529], ["Zr", 0.3878, 0.2914, 0.8154], ["Ca", 0.8756, 0.8592, 0.8704], ["O", 0.1465, 0.8554, 0.7735], ["O", 0.3198, 0.3884, 0.7271], ["Zr", 0.1875, 0.393, 0.6965], ["O", 0.7982, 0.1406, 0.6168], ["O", 0.7269, 0.5355, 0.7705], ["Ca", 0.7134, 0.3364, 0.7548], ["Zr", 0.8557, 0.1838, 0.7052], ["O", 0.822, 0.7785, 0.9121], ["O", 0.3687, 0.8451, 0.7219], ["Zr", 0.2561, 0.0683, 0.8755], ["O", 0.8925, 0.3611, 0.9036], ["O", 0.2436, 0.5216, 0.8905], ["Ca", 0.5162, 0.3536, 0.6435], ["O", 0.6136, 0.3521, 0.8245], ["O", 0.5173, 0.8343, 0.6671], ["O", 0.9975, 0.9982, 0.9612], ["O", 0.1929, 0.8563, 0.9611], ["Zr", 0.0429, 0.6603, 0.637], ["O", 0.7091, 0.0178, 0.7239], ["Zr", 0.0581, 0.368, 0.8833], ["Ca", 0.7711, 0.5527, 0.6969], ["Ca", 0.0447, 0.1606, 0.829], ["O", 0.3449, 0.5621, 0.6732], ["O", 0.0223, 0.4969, 0.6165], ["Ca", 0.1541, 0.8313, 0.8222], ["O", 0.0035, 0.3568, 0.8433], ["O", 0.2142, 0.7934, 0.6671], ["O", 0.2485, 0.0837, 0.7306], ["O", 0.4942, 0.0451, 0.9645], ["O", 0.3115, 0.1667, 0.959], ["O", 0.7958, 0.288, 0.7962], ["Ca", 0.1323, 0.8805, 0.7059], ["O", 0.0157, 0.277, 0.6712], ["Zr", 0.6305, 0.9943, 0.6386], ["O", 0.4302, 0.9028, 0.9133], ["Zr", 0.1311, 0.1524, 0.9389], ["Zr", 0.3493, 0.9959, 0.9354], ["O", 0.5989, 0.0944, 0.8501], ["Zr", 0.677, 0.8288, 0.8194], ["Zr", 0.3773, 0.2563, 0.7078], ["O", 0.4184, 0.283, 0.7709], ["O", 0.7094, 0.1241, 0.6701], ["O", 0.4143, 0.126, 0.6773], ["O", 0.1927, 0.6449, 0.8136], ["O", 0.1811, 0.8483, 0.6154], ["Zr", 0.2853, 0.9989, 0.645], ["Ca", 0.5491, 0.0782, 0.707], ["O", 0.6849, 0.8211, 0.9632], ["Zr", 0.9327, 0.6972, 0.7664], ["Ca", 0.6024, 0.2713, 0.8707], ["Ca", 0.1638, 0.2602, 0.7608], ["O", 0.925, 0.618, 0.8144], ["O", 0.3638, 0.6731, 0.6186], ["Ca", 0.5481, 0.8945, 0.7556], ["O", 0.6644, 0.8341, 0.6208], ["O", 0.6148, 0.9563, 0.7994], ["Ca", 0.5047, 0.3392, 0.9383], ["O", 0.9203, 0.5546, 0.6668], ["O", 0.6551, 0.6258, 0.6634], ["Zr", 0.713, 0.5608, 0.814], ["O", 0.1663, 0.0043, 0.9146], ["O", 0.1087, 0.9669, 0.6638], ["O", 0.1328, 0.4187, 0.7864], ["O", 0.192, 0.145, 0.7974], ["Zr", 0.6757, 0.6691, 0.94], ["O", 0.6994, 0.6734, 0.846], ["O", 0.0385, 0.2541, 0.7251], ["Zr", 0.327, 0.5685, 0.8093], ["Ca", 0.4433, 0.8743, 0.868], ["Zr", 0.9904, 0.4595, 0.8058], ["Ca", 0.0009, 0.8078, 0.939], ["Zr", 0.4994, 0.6482, 0.644], ["O", 0.4756, 0.4929, 0.6176], ["Ca", 0.8506, 0.331, 0.645], ["O", 0.5015, 0.5073, 0.8046], ["O", 0.3964, 0.0836, 0.8099], ["O", 0.5732, 0.3827, 0.7172], ["Zr", 0.8525, 0.3396, 0.9445], ["Zr", 0.6056, 0.1287, 0.8107], ["O", 0.9289, 0.7289, 0.7264], ["Ca", 0.854, 0.8223, 0.6431], ["O", 0.2758, 0.386, 0.8317], ["O", 0.1802, 0.5632, 0.7103], ["O", 0.3838, 0.7125, 0.9612], ["O", 0.6886, 0.3461, 0.96], ["Ca", 0.4447, 0.5217, 0.8682], ["O", 0.8173, 0.1607, 0.9608], ["O", 0.4458, 0.1662, 0.9065], ["Ca", 0.5818, 0.9251, 0.9457], ["O", 0.9794, 0.0058, 0.6167], ["O", 0.4709, 0.7125, 0.8381], ["Zr", 0.3232, 0.0684, 0.7698]]}, "structure_after_r2scan": {"lattice_angstrom": [[9.567, 5.524, 0.0], [-9.567, 5.524, 0.0], [0.0, 0.0, 48.379]], "sites_fractional": [["Ga", 0.0004, 0.499, 0.5793], ["Ga", 0.1653, 0.8347, 0.5781], ["Ga", 0.9936, 0.9975, 0.5801], ["Ga", 0.1663, 0.3347, 0.5719], ["Ga", 0.3335, 0.6689, 0.5821], ["Ga", 0.3311, 0.1664, 0.5816], ["Ga", 0.4975, 0.4981, 0.5808], ["Ga", 0.665, 0.8329, 0.581], ["Ga", 0.4938, 0.0023, 0.5804], ["Ga", 0.668, 0.3327, 0.5831], ["Ga", 0.8381, 0.6662, 0.5804], ["Ga", 0.8249, 0.1586, 0.58], ["N", 0.1675, 0.6664, 0.5667], ["N", 0.331, 0.0031, 0.5664], ["N", 0.1657, 0.166, 0.5669], ["N", 0.3336, 0.5024, 0.5662], ["N", 0.4996, 0.8364, 0.5676], ["N", 0.4987, 0.3318, 0.5681], ["N", 0.6672, 0.666, 0.5683], ["N", 0.8279, 0.9964, 0.5659], ["N", 0.6623, 0.1663, 0.5668], ["N", 0.833, 0.4979, 0.5669], ["N", 0.9993, 0.8349, 0.5658], ["N", 0.9949, 0.3287, 0.5668], ["Ga", 0.1675, 0.6668, 0.5265], ["Ga", 0.3338, 0.0008, 0.5263], ["Ga", 0.1669, 0.1642, 0.5258], ["Ga", 0.3359, 0.503, 0.5257], ["Ga", 0.5006, 0.8345, 0.5271], ["Ga", 0.5005, 0.3329, 0.5274], ["Ga", 0.6675, 0.6673, 0.5272], ["Ga", 0.832, 0.9991, 0.5263], ["Ga", 0.6653, 0.1669, 0.5269], ["Ga", 0.8323, 0.4994, 0.5268], ["Ga", 0.9995, 0.8332, 0.5261], ["Ga", 0.9969, 0.3325, 0.5256], ["N", 0.0, 0.5, 0.513], ["N", 0.1667, 0.8333, 0.513], ["N", 0.0, 0.0, 0.513], ["N", 0.1667, 0.3333, 0.513], ["N", 0.3333, 0.6667, 0.513], ["N", 0.3333, 0.1667, 0.513], ["N", 0.5, 0.5, 0.513], ["N", 0.6667, 0.8333, 0.513], ["N", 0.5, 0.0, 0.513], ["N", 0.6667, 0.3333, 0.513], ["N", 0.8333, 0.6667, 0.513], ["N", 0.8333, 0.1667, 0.513], ["Ga", 0.0, 0.5, 0.4726], ["Ga", 0.1667, 0.8333, 0.4726], ["Ga", 0.0, 0.0, 0.4726], ["Ga", 0.1667, 0.3333, 0.4726], ["Ga", 0.3333, 0.6667, 0.4726], ["Ga", 0.3333, 0.1667, 0.4726], ["Ga", 0.5, 0.5, 0.4726], ["Ga", 0.6667, 0.8333, 0.4726], ["Ga", 0.5, 0.0, 0.4726], ["Ga", 0.6667, 0.3333, 0.4726], ["Ga", 0.8333, 0.6667, 0.4726], ["Ga", 0.8333, 0.1667, 0.4726], ["N", 0.1667, 0.6667, 0.4594], ["N", 0.3333, 1.0, 0.4594], ["N", 0.1667, 0.1667, 0.4594], ["N", 0.3333, 0.5, 0.4594], ["N", 0.5, 0.8333, 0.4594], ["N", 0.5, 0.3333, 0.4594], ["N", 0.6667, 0.6667, 0.4594], ["N", 0.8333, 1.0, 0.4594], ["N", 0.6667, 0.1667, 0.4594], ["N", 0.8333, 0.5, 0.4594], ["N", 0.0, 0.8333, 0.4594], ["N", 1.0, 0.3333, 0.4594], ["Ga", 0.1667, 0.6667, 0.4189], ["Ga", 0.3333, 1.0, 0.4189], ["Ga", 0.1667, 0.1667, 0.4189], ["Ga", 0.3333, 0.5, 0.4189], ["Ga", 0.5, 0.8333, 0.4189], ["Ga", 0.5, 0.3333, 0.4189], ["Ga", 0.6667, 0.6667, 0.4189], ["Ga", 0.8333, 1.0, 0.4189], ["Ga", 0.6667, 0.1667, 0.4189], ["Ga", 0.8333, 0.5, 0.4189], ["Ga", 0.0, 0.8333, 0.4189], ["Ga", 1.0, 0.3333, 0.4189], ["N", 0.0, 0.5, 0.4057], ["N", 0.1667, 0.8333, 0.4057], ["N", 0.0, 0.0, 0.4057], ["N", 0.1667, 0.3333, 0.4057], ["N", 0.3333, 0.6667, 0.4057], ["N", 0.3333, 0.1667, 0.4057], ["N", 0.5, 0.5, 0.4057], ["N", 0.6667, 0.8333, 0.4057], ["N", 0.5, 0.0, 0.4057], ["N", 0.6667, 0.3333, 0.4057], ["N", 0.8333, 0.6667, 0.4057], ["N", 0.8333, 0.1667, 0.4057], ["Ga", 0.0, 0.5, 0.3652], ["Ga", 0.1667, 0.8333, 0.3652], ["Ga", 0.0, 0.0, 0.3652], ["Ga", 0.1667, 0.3333, 0.3652], ["Ga", 0.3333, 0.6667, 0.3652], ["Ga", 0.3333, 0.1667, 0.3652], ["Ga", 0.5, 0.5, 0.3652], ["Ga", 0.6667, 0.8333, 0.3652], ["Ga", 0.5, 0.0, 0.3652], ["Ga", 0.6667, 0.3333, 0.3652], ["Ga", 0.8333, 0.6667, 0.3652], ["Ga", 0.8333, 0.1667, 0.3652], ["N", 0.1667, 0.6667, 0.352], ["N", 0.3333, 1.0, 0.352], ["N", 0.1667, 0.1667, 0.352], ["N", 0.3333, 0.5, 0.352], ["N", 0.5, 0.8333, 0.352], ["N", 0.5, 0.3333, 0.352], ["N", 0.6667, 0.6667, 0.352], ["N", 0.8333, 1.0, 0.352], ["N", 0.6667, 0.1667, 0.352], ["N", 0.8333, 0.5, 0.352], ["N", 0.0, 0.8333, 0.352], ["N", 1.0, 0.3333, 0.352], ["H", 0.3333, 1.0, 0.3309], ["H", 0.1667, 0.1667, 0.3309], ["H", 0.3333, 0.5, 0.3309], ["H", 0.5, 0.8333, 0.3309], ["H", 0.6667, 0.6667, 0.3309], ["H", 0.6667, 0.1667, 0.3309], ["H", 0.8333, 0.5, 0.3309], ["H", 0.0, 0.8333, 0.3309], ["H", 1.0, 0.3333, 0.3309], ["Ga", 0.0066, 0.5025, 0.0006], ["Ga", 0.1721, 0.834, 0.9991], ["Ga", 0.9986, 0.9968, 0.0003], ["Ga", 0.1679, 0.3337, 0.9989], ["Ga", 0.3429, 0.6756, 0.9974], ["Ga", 0.3303, 0.1649, 0.9987], ["Ga", 0.4989, 0.4998, 0.001], ["Ga", 0.6691, 0.8298, 0.0013], ["Ga", 0.5, 0.0075, 0.0018], ["Ga", 0.6704, 0.3345, 0.9992], ["Ga", 0.8308, 0.6608, 0.0008], ["Ga", 0.833, 0.1631, 0.0], ["N", 0.1729, 0.6691, 0.0127], ["N", 0.3313, 0.0023, 0.0139], ["N", 0.166, 0.166, 0.0127], ["N", 0.332, 0.5018, 0.0127], ["N", 0.5068, 0.8413, 0.0133], ["N", 0.5003, 0.3301, 0.0121], ["N", 0.667, 0.6639, 0.0146], ["N", 0.8349, 0.9991, 0.0134], ["N", 0.6708, 0.1705, 0.0137], ["N", 0.8365, 0.4982, 0.0135], ["N", 0.0009, 0.8303, 0.0123], ["N", 0.0011, 0.331, 0.0128], ["Ga", 0.1682, 0.6673, 0.0531], ["Ga", 0.3325, 0.0004, 0.0538], ["Ga", 0.167, 0.1671, 0.0532], ["Ga", 0.3325, 0.5005, 0.053], ["Ga", 0.5004, 0.834, 0.0535], ["Ga", 0.5, 0.3323, 0.053], ["Ga", 0.6667, 0.6663, 0.0543], ["Ga", 0.8336, 0.0002, 0.0537], ["Ga", 0.6676, 0.1676, 0.0537], ["Ga", 0.8336, 0.4994, 0.0536], ["Ga", 0.0004, 0.8329, 0.0531], ["Ga", 0.0005, 0.3329, 0.0533], ["N", 0.0, 0.5, 0.0669], ["N", 0.1667, 0.8333, 0.0669], ["N", 0.0, 0.0, 0.0669], ["N", 0.1667, 0.3333, 0.0669], ["N", 0.3333, 0.6667, 0.0669], ["N", 0.3333, 0.1667, 0.0669], ["N", 0.5, 0.5, 0.0669], ["N", 0.6667, 0.8333, 0.0669], ["N", 0.5, 0.0, 0.0669], ["N", 0.6667, 0.3333, 0.0669], ["N", 0.8333, 0.6667, 0.0669], ["N", 0.8333, 0.1667, 0.0669], ["Ga", 0.0, 0.5, 0.1074], ["Ga", 0.1667, 0.8333, 0.1074], ["Ga", 0.0, 0.0, 0.1074], ["Ga", 0.1667, 0.3333, 0.1074], ["Ga", 0.3333, 0.6667, 0.1074], ["Ga", 0.3333, 0.1667, 0.1074], ["Ga", 0.5, 0.5, 0.1074], ["Ga", 0.6667, 0.8333, 0.1074], ["Ga", 0.5, 0.0, 0.1074], ["Ga", 0.6667, 0.3333, 0.1074], ["Ga", 0.8333, 0.6667, 0.1074], ["Ga", 0.8333, 0.1667, 0.1074], ["N", 0.1667, 0.6667, 0.1206], ["N", 0.3333, 1.0, 0.1206], ["N", 0.1667, 0.1667, 0.1206], ["N", 0.3333, 0.5, 0.1206], ["N", 0.5, 0.8333, 0.1206], ["N", 0.5, 0.3333, 0.1206], ["N", 0.6667, 0.6667, 0.1206], ["N", 0.8333, 1.0, 0.1206], ["N", 0.6667, 0.1667, 0.1206], ["N", 0.8333, 0.5, 0.1206], ["N", 0.0, 0.8333, 0.1206], ["N", 1.0, 0.3333, 0.1206], ["Ga", 0.1667, 0.6667, 0.161], ["Ga", 0.3333, 1.0, 0.161], ["Ga", 0.1667, 0.1667, 0.161], ["Ga", 0.3333, 0.5, 0.161], ["Ga", 0.5, 0.8333, 0.161], ["Ga", 0.5, 0.3333, 0.161], ["Ga", 0.6667, 0.6667, 0.161], ["Ga", 0.8333, 1.0, 0.161], ["Ga", 0.6667, 0.1667, 0.161], ["Ga", 0.8333, 0.5, 0.161], ["Ga", 0.0, 0.8333, 0.161], ["Ga", 1.0, 0.3333, 0.161], ["N", 0.0, 0.5, 0.1743], ["N", 0.1667, 0.8333, 0.1743], ["N", 0.0, 0.0, 0.1743], ["N", 0.1667, 0.3333, 0.1743], ["N", 0.3333, 0.6667, 0.1743], ["N", 0.3333, 0.1667, 0.1743], ["N", 0.5, 0.5, 0.1743], ["N", 0.6667, 0.8333, 0.1743], ["N", 0.5, 0.0, 0.1743], ["N", 0.6667, 0.3333, 0.1743], ["N", 0.8333, 0.6667, 0.1743], ["N", 0.8333, 0.1667, 0.1743], ["Ga", 0.0, 0.5, 0.2147], ["Ga", 0.1667, 0.8333, 0.2147], ["Ga", 0.0, 0.0, 0.2147], ["Ga", 0.1667, 0.3333, 0.2147], ["Ga", 0.3333, 0.6667, 0.2147], ["Ga", 0.3333, 0.1667, 0.2147], ["Ga", 0.5, 0.5, 0.2147], ["Ga", 0.6667, 0.8333, 0.2147], ["Ga", 0.5, 0.0, 0.2147], ["Ga", 0.6667, 0.3333, 0.2147], ["Ga", 0.8333, 0.6667, 0.2147], ["Ga", 0.8333, 0.1667, 0.2147], ["N", 0.1667, 0.6667, 0.228], ["N", 0.3333, 1.0, 0.228], ["N", 0.1667, 0.1667, 0.228], ["N", 0.3333, 0.5, 0.228], ["N", 0.5, 0.8333, 0.228], ["N", 0.5, 0.3333, 0.228], ["N", 0.6667, 0.6667, 0.228], ["N", 0.8333, 1.0, 0.228], ["N", 0.6667, 0.1667, 0.228], ["N", 0.8333, 0.5, 0.228], ["N", 0.0, 0.8333, 0.228], ["N", 1.0, 0.3333, 0.228], ["H", 0.3333, 1.0, 0.249], ["H", 0.1667, 0.1667, 0.249], ["H", 0.3333, 0.5, 0.249], ["H", 0.5, 0.8333, 0.249], ["H", 0.6667, 0.6667, 0.249], ["H", 0.6667, 0.1667, 0.249], ["H", 0.8333, 0.5, 0.249], ["H", 0.0, 0.8333, 0.249], ["H", 1.0, 0.3333, 0.249], ["O", 0.9792, 0.5469, 0.7675], ["Ca", 0.1162, 0.167, 0.6447], ["O", 0.2908, 0.2893, 0.6759], ["Ca", 0.321, 0.5262, 0.9363], ["O", 0.7684, 0.2721, 0.7173], ["O", 0.8828, 0.6806, 0.6175], ["O", 0.0857, 0.2066, 0.9013], ["O", 0.5101, 0.075, 0.7626], ["O", 0.6731, 0.3339, 0.6204], ["O", 0.2699, 0.9017, 0.864], ["O", 0.3124, 0.1563, 0.6205], ["O", 0.0068, 0.4889, 0.9625], ["O", 0.4097, 0.6486, 0.7728], ["O", 0.5223, 0.5287, 0.9116], ["Ca", 0.5111, 0.5014, 0.7574], ["O", 0.1705, 0.3191, 0.96], ["O", 0.3849, 0.2469, 0.8586], ["Zr", 0.3174, 0.7185, 0.6881], ["O", 0.472, 0.0038, 0.6196], ["Ca", 0.1992, 0.622, 0.7544], ["O", 0.814, 0.6427, 0.9628], ["O", 0.7948, 0.7642, 0.7947], ["O", 0.8128, 0.9583, 0.8425], ["O", 0.5021, 0.5023, 0.9636], ["O", 0.084, 0.9884, 0.8523], ["Zr", 0.387, 0.284, 0.8158], ["Ca", 0.8729, 0.8346, 0.87], ["O", 0.1403, 0.8519, 0.776], ["O", 0.3164, 0.3778, 0.7281], ["Zr", 0.1833, 0.3818, 0.697], ["O", 0.7934, 0.1379, 0.6171], ["O", 0.723, 0.5295, 0.7712], ["Ca", 0.6955, 0.3248, 0.7554], ["Zr", 0.8497, 0.1634, 0.7059], ["O", 0.8192, 0.7653, 0.9123], ["O", 0.3631, 0.8317, 0.7224], ["Zr", 0.2513, 0.058, 0.8762], ["O", 0.894, 0.3521, 0.9037], ["O", 0.2404, 0.5102, 0.8904], ["Ca", 0.5101, 0.3421, 0.6438], ["O", 0.6072, 0.3402, 0.8253], ["O", 0.5043, 0.8306, 0.6668], ["O", 0.9985, 0.9932, 0.9616], ["O", 0.1921, 0.8501, 0.9613], ["Zr", 0.0288, 0.656, 0.6381], ["O", 0.7037, 0.9896, 0.7225], ["Zr", 0.0565, 0.3563, 0.8827], ["Ca", 0.763, 0.5681, 0.6974], ["Ca", 0.0397, 0.142, 0.8296], ["O", 0.3396, 0.5543, 0.6733], ["O", 0.0142, 0.4959, 0.6174], ["Ca", 0.1489, 0.8186, 0.8244], ["O", 0.9997, 0.3419, 0.8428], ["O", 0.2017, 0.784, 0.6681], ["O", 0.2535, 0.0757, 0.7313], ["O", 0.4944, 0.0391, 0.9644], ["O", 0.3123, 0.161, 0.9592], ["O", 0.7889, 0.2804, 0.7963], ["Ca", 0.1266, 0.8779, 0.7064], ["O", 0.012, 0.2681, 0.6717], ["Zr", 0.6252, 0.9897, 0.6384], ["O", 0.4359, 0.9002, 0.9134], ["Zr", 0.1318, 0.1456, 0.939], ["Zr", 0.3488, 0.9882, 0.9354], ["O", 0.5944, 0.0812, 0.8493], ["Zr", 0.6755, 0.8146, 0.8199], ["Zr", 0.3769, 0.2493, 0.7085], ["O", 0.4278, 0.2759, 0.7715], ["O", 0.7079, 0.1148, 0.6704], ["O", 0.4083, 0.1129, 0.6777], ["O", 0.1889, 0.6337, 0.8162], ["O", 0.1747, 0.8392, 0.6159], ["Zr", 0.2799, 0.9902, 0.6452], ["Ca", 0.5453, 0.0607, 0.7068], ["O", 0.6854, 0.818, 0.9634], ["Zr", 0.9276, 0.698, 0.7679], ["Ca", 0.5942, 0.255, 0.8702], ["Ca", 0.1573, 0.2534, 0.7615], ["O", 0.9184, 0.6003, 0.8177], ["O", 0.358, 0.6657, 0.6185], ["Ca", 0.5457, 0.8813, 0.756], ["O", 0.6595, 0.8315, 0.6208], ["O", 0.6225, 0.9466, 0.7994], ["Ca", 0.5037, 0.3337, 0.9379], ["O", 0.9058, 0.549, 0.6679], ["O", 0.6548, 0.6395, 0.665], ["Zr", 0.7101, 0.5462, 0.8147], ["O", 0.1637, 0.9943, 0.9152], ["O", 0.1025, 0.9612, 0.6637], ["O", 0.1313, 0.4159, 0.7859], ["O", 0.1932, 0.1384, 0.7969], ["Zr", 0.6719, 0.6632, 0.9405], ["O", 0.6927, 0.6562, 0.8465], ["O", 0.0352, 0.2355, 0.725], ["Zr", 0.3229, 0.5597, 0.8101], ["Ca", 0.4434, 0.8648, 0.8682], ["Zr", 0.9858, 0.451, 0.8063], ["Ca", 0.9986, 0.8001, 0.9393], ["Zr", 0.4936, 0.6446, 0.6443], ["O", 0.4776, 0.4898, 0.6184], ["Ca", 0.8465, 0.3252, 0.6464], ["O", 0.5, 0.5002, 0.8051], ["O", 0.3911, 0.0729, 0.8114], ["O", 0.5741, 0.3799, 0.7163], ["Zr", 0.8522, 0.3347, 0.9444], ["Zr", 0.6014, 0.1147, 0.8096], ["O", 0.9246, 0.7319, 0.7281], ["Ca", 0.8495, 0.8267, 0.6432], ["O", 0.2723, 0.3758, 0.8317], ["O", 0.1725, 0.5501, 0.7107], ["O", 0.386, 0.7087, 0.9613], ["O", 0.6879, 0.341, 0.96], ["Ca", 0.4416, 0.5112, 0.8684], ["O", 0.8167, 0.157, 0.9613], ["O", 0.4401, 0.1584, 0.9067], ["Ca", 0.5892, 0.9272, 0.9452], ["O", 0.9778, 0.007, 0.6165], ["O", 0.4699, 0.7033, 0.8386], ["Zr", 0.3173, 0.0583, 0.7717]]}, "definitions": "The barrier for holes is the channel's valence edge less the insulator's, and that for electrons is the insulator's conduction edge less the channel's. By our own rule, the glass's valence edge passes over one filled level for every 20 anions, which in oxides usually puts it 0.2 to 0.7 eV under the highest, and with nitrogen can put it further. Its conduction edge passes over up to as many empty levels that are spread over fewer than ten atoms.", "run_times": ["r²SCAN and HSE06 on the channel's crystal (4 atoms): 11 s on 16 vCPUs (Intel Xeon).", "melt, quench and vibrations of the glass with PET-MAD, 6 runs (105 atoms): 1,659 to 1,747 s each on 4 vCPUs (AMD EPYC).", "r²SCAN relaxation of the glass in the DFT code, 6 runs (105 atoms): 138 to 1,186 s each on 16 vCPUs (AMD EPYC, Intel Xeon).", "levels of the glass in the DFT code, once with HSE06 and twice with dielectric-dependent PBE0, 6 runs (105 atoms): 215 to 471 s each on 16 vCPUs (AMD EPYC, Intel Xeon).", "melt and quench of the insulator on the channel with PET-MAD, 10 runs (287 atoms): 703 to 1,582 s each on 16 vCPUs (AMD EPYC, Intel Xeon).", "r²SCAN relaxation of the stack in the DFT code, 10 runs (377 atoms): 319 to 1,016 s each on 16 vCPUs (AMD EPYC, Intel Xeon)."]}